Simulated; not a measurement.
{"formula": "La3Y", "space_group": "R-3m", "property": "relaxed structure and formation energy", "method": {"name": "r²SCAN", "program": "dft", "known_error": "On alloys and other crystals with few anions or none in our tests, it missed measured formation enthalpies by 0.05 eV per atom and volumes by 1.5% on average. Its competing phases and elements may have used any of our builds. Put on one zero, their energies agreed within 0.13 meV per atom in nine of ten, but about one magnetic run in fifty ended in another state."}, "notes": ["A learned potential took the relaxation's first steps, and DFT finished it. No distortion of lower symmetry was looked for, except any that an order of spins or orbitals brings, so the crystal may be unstable against one.", "The hull is built from a list of measured and predicted phases of these elements, in the same method. Most of those were relaxed by a learned potential and then loosely by DFT, which in a few left the potential's cell as it was.", "In our tests the cohesive energies of 22 transition metals missed by 0.4 eV per atom on average, and a compound carries its elements' errors in proportion.", "The states at the Fermi level are averaged over about 0.1 eV.", "A label such as La1 counts that element's sites, in the structure's order.", "The formation energy is relative to double hcp La and hcp Y (ferromagnetic in r²SCAN, unlike the real metal; the moments lower that metal by about 40 meV per Y atom).", "r²SCAN can give a metal moments that are too large, or that the real one lacks, and can choose the wrong order."], "caution": "Some of these results are doubtful; see the notes after them.", "values": {"formation_energy_eV_per_atom": 0.004, "energy_above_hull_meV_per_atom": 4, "cohesive_energy_eV_per_atom": 3.97, "band_gap_eV": 0.0, "states_at_fermi_level_per_eV_per_atom": 1.07, "unenhanced_sommerfeld_coefficient_mJ_per_K2_per_mol_of_atoms": 2.52, "density_g_per_cm3": 5.63, "volume_Å3_per_atom": 37.3, "magnetic_order": "antiferromagnetic", "kind_of_order_is_decided_in_this_method": true, "net_moment_μB_per_formula_unit": 0.0, "dimensions_of_bonding": 3, "is_polar": false, "nearest_neighbours_Å": {"La–Y": 3.7, "La–La": 3.77}, "neighbours": {"La1": "12 La at 3.77 Å [cuboctahedron]", "La2": "3 Y at 3.70 Å and 9 La at 3.77 Å [cuboctahedron]", "Y": "6 La at 3.70 Å and 6 Y at 3.77 Å [cuboctahedron]"}, "lowest_mixture_of_other_formulas": [{"formula": "La", "share_of_atoms": 0.75}, {"formula": "Y", "share_of_atoms": 0.25}], "energy_above_that_mixture_meV_per_atom": 4}, "measured": ["Measured on La0.75Y0.25 (alloy, dhcp, P63/mmc): band gap 0 eV (a metal, no gap).", "Measured on La3Y (hexagonal): band gap 0 eV (a metal, no gap)."], "structure": {"cell": {"a": 3.766, "c": 36.443}, "sites": [["La", "3a", 0, 0, 0], ["La", "6c", 0, 0, 0.2489], ["Y", "3b", 0, 0, 0.5]], "relaxed_in": "r²SCAN", "before_relaxation": {"source": "a calculated one from the Alexandria database", "space_group": "R-3m", "cell": {"a": 3.703, "c": 35.955}, "sites": [["La", "3a", 0, 0, 0], ["La", "6c", 0, 0, 0.2484], ["Y", "3b", 0, 0, 0.5]]}}, "notes_on_the_results": {"notes": ["Another structure of this formula, one built by analogy with a form of Nd₃Y, in space group P-6m2, lies 2 meV per atom above the crystal, which counts as a tie, and has nearly the same volume."]}, "run_times": {"relaxation_and_ground_state": ["The learned potential PET-MAD, first guess at the structure, which DFT may not use (4 atoms): 10 s on 4 vCPUs (AMD EPYC).", "r²SCAN single point, 8 runs: from 8 s (4 atoms, 256 k-points, light settings) to 35 s (4 atoms, 392 k-points, spin-polarised, light settings) on 4 vCPUs (Intel Xeon), summing to 3.4 min.", "r²SCAN single point, 5 runs (spin-polarised, light settings): from 19 s (8 atoms, 150 k-points) to 61 s (16 atoms, 98 k-points) on 16 vCPUs (Intel Xeon), summing to 3.0 min.", "r²SCAN relaxation (4 atoms, 256 k-points, spin-polarised, 6 steps): 58 s on 4 vCPUs (Intel Xeon).", "r²SCAN relaxation, 3 runs (spin-polarised): from 35 s (8 atoms, 169 k-points, 6 steps) to 79 s (4 atoms, 1,568 k-points, 5 steps) on 16 vCPUs (Intel Xeon), summing to 2.6 min.", "r²SCAN single point with band energies (8 atoms, 338 k-points, bands at 91 k-points, spin-polarised): 35 s on 16 vCPUs (Intel Xeon).", "Together these used 1.9 vCPU-hours."]}}